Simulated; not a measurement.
{"formula": "Cu2MgSiSe4", "space_group": "Pmn2_1", "property": "point defect", "of": {"defect": "Al on Mg's site"}, "method": {"name": "HSE06 supercell at one k-point, with the atoms relaxed from where r²SCAN left them after a search in PBEsol, and corrected for its size, with r²SCAN's changes of energy in a larger supercell of 160 atoms", "program": "VASP 6.6.1, with our DFT code for the band gap and the permittivities, and pydefect 0.10.1 for the correction", "known_error": "Twenty donors' levels were 0.13 eV from measured ones on average, but the eight deeper than 0.1 eV were 0.3 off and the worst 1.2; those tests had no larger supercell and no relaxation in the hybrid."}, "notes": ["Charges from +1 to −1 were calculated, in a supercell of 64 atoms whose images lie 12.3 Å apart. There, at one mean-value k-point, away from Γ, VASP relaxed 14 defect structures with PBEsol, and then, with r²SCAN, the best at each charge that the defect held. A relaxation stops, often at its first step in the second functional, once it is predicted to gain under 4 meV more in the first or 8 meV in the second, and that gain is counted. One that runs out of steps may have up to 50 meV left. The size correction (after Kumagai and Oba) uses a static permittivity of 8.8 to 9.3 by axis.", "Only the nearest neighbours are listed, so longer bonds may be left out.", "The remaining notes are on the crystal's structure and ground state.", "r²SCAN puts Cu's and Ag's filled d levels too high, so such a compound's gap is typically 0.6 to 1.1 eV too narrow, and can close."], "caution": "Some of these results are doubtful; see the notes after them.", "structure": {"cell": {"a": 7.955, "b": 6.782, "c": 6.514}, "sites": [["Cu", "4b", 0.2474, 0.177, 0], ["Mg", "2a", 0, 0.3461, 0.4889], ["Si", "2a", 0, 0.6764, 0.9913], ["Se", "2a", 0, 0.3533, 0.8868], ["Se", "2a", 0, 0.6967, 0.344], ["Se", "4b", 0.2315, 0.8409, 0.8678]], "relaxed_in": "r²SCAN", "starting_structure": "a measured one from the Crystallography Open Database"}, "values": {"host_band_gap_eV": 2.18, "stable_charges": [1, 0, -1], "transition_levels": [{"charges": "+1/0", "above_valence_band_eV": 1.92, "below_conduction_band_eV": 0.26}, {"charges": "0/-1", "above_valence_band_eV": 2.12, "below_conduction_band_eV": 0.06}], "capture_of_a_carrier": {"charge_before": 0, "captures": "hole", "zero_phonon_line_eV": 1.92, "relaxation_energy_eV": 0.29, "mean_phonon_energy_meV": 30, "huang_rhys_factor": 9.6, "classical_barrier_to_nonradiative_capture_eV": 2.26, "emission_peak_if_radiative_eV": 1.63, "emission_width_at_300_K_eV": 0.31}}, "ground_state": {"method": "r²SCAN", "program": "our DFT code", "energy_above_hull_meV_per_atom": 14, "magnetic_order": "none"}, "notes_on_the_results": {"notes": ["VASP then relaxed the perfect cell and three of the defect's structures in HSE06, on the same lattice. The perfect cell's atoms moved by up to 0.02 Å, which gained 0.08 eV, and the defect's structures were given the same moves beforehand. The valence-band top is the perfect cell's highest level, moved by r²SCAN's step from its k-point to the true top. The gap of 2.18 eV is HSE06's by our DFT code on r²SCAN's structure, plus the 0.08 eV by which relaxing widened it at the cell's k-point.", "With r²SCAN, VASP also relaxed the states that are stable or nearly so in a larger supercell, of 160 atoms whose images lie 15.9 Å apart, and corrected them likewise. That changed their energies by −0.01 eV at +1, +0.10 eV at 0 and +0.05 eV at −1. HSE06 wasn't run in that cell, and its energies at those charges are given the same changes. A still larger cell might move a level by up to as much again, either way.", "As the Fermi level rises through the gap, the defect's charge goes from +1 to 0, then −1. (+1/0) lies 1.92 eV above the valence-band top and 0.26 eV below the conduction-band bottom. (0/−1) lies 2.12 eV above the valence-band top and 0.06 eV below the conduction-band bottom.", "Counting from the valence-band top, the study from r²SCAN's energies, in HSE06's gap of 2.10 eV on r²SCAN's structure, has (+1/0) at 1.86 eV; (0/−1) at 2.04 eV.", "At a charge of +1, it has 4 Se at 2.40 to 2.46 Å, where Mg had 4 Se at 2.55 to 2.60 Å. At a charge of 0, with one unpaired electron and 51% of the atoms' spin on one Al and two Si, it has 4 Se at 2.42 to 2.48 Å, where Mg had 4 Se at 2.55 to 2.60 Å. At a charge of −1, it has 1 Si at 2.41 Å, 3 Se at 2.48 Å and 1 Cu at 2.79 Å, where Mg had 4 Se at 2.55 to 2.60 Å (of which 1 Se is now 3.88 Å away), and lies 1.4 Å off the site.", "The defect's own relaxation in HSE06 gained 0.00 eV at +1, 0.01 eV at 0 and 0.01 eV at −1.", "At a charge of 0 the defect can capture a hole from the valence-band top, which frees 1.92 eV. The atoms then move, by 3.0 amu^½ Å in mass-weighted distance, and give 0.29 eV to phonons, so the emission peaks at 1.63 eV. Of that relaxation, 0.05 eV is the correction for the cell's size, mostly for the ions' polarisation beyond it. The motion and its forces are only those within the cell. By the forces that set off that motion, the phonons' mean energy is 30 meV, and so the Huang–Rhys factor is 9.6. That makes the band 0.22 eV wide at half its height in the cold, and 0.31 eV at 300 K. The two states' parabolas cross 2.3 eV up, which is the classical barrier to capture without light. Any error in HSE06's gap passes into these energies. Stiff modes rule the phonons' mean energy, so the Huang–Rhys factor is a lower bound. In our one test, HSE06 put the emission of C in GaN 0.6 eV too low.", "The charge 0 is stable by only 0.10 eV, which is within this method's error, so it may not be stable at all. The level (0/−1) lies so near the conduction-band bottom that the charge −1 may not be stable."]}, "run_times": {"this_property": ["Our DFT code, r²SCAN single point (16 atoms, 36 k-points): 23 s on 4 vCPUs (AMD EPYC).", "Our DFT code, HSE06 single point with band energies (16 atoms, 54 k-points, bands at 5 k-points): 5.0 min on 16 vCPUs (AMD EPYC).", "Our DFT code, r²SCAN single point with band energies (16 atoms, 54 k-points, bands at 4 k-points): 20 s on 4 vCPUs (AMD EPYC).", "Our DFT code, r²SCAN DFPT Γ-point phonons, permittivity and Born charges with their ground state (16 atoms, 72 k-points, further k-points of its own for the field's response): 10 min on 4 vCPUs (Intel Xeon 6975P-C).", "pydefect, finite-size charge corrections, 22 runs: 2 to 4 s each on 4 vCPUs, summing to 55 s.", "Its runs, timed or not, include those on the perfect crystal, and the semilocal search for the defect's structures."]}}